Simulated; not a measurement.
{"formula": "TlMnSeF2", "space_group": "P4/mmm", "property": "electric field gradients and quadrupole couplings", "method": {"name": "r²SCAN", "program": "dft", "known_error": "In our tests on 74 crystals, none a known magnet or with a U, 83 quadrupole couplings lay typically 10% from the measured ones, but small ones can be far off, and in four salts with nearly degenerate d orbitals Fe's Mössbauer splittings were mostly 1.6 to 3 times too large."}, "notes": ["The gradients are for atoms at rest. Vzz is the tensor's principal value of largest size. A coupling is the size of eQVzz/h, for the isotope's tabulated quadrupole moment Q (Stone, IAEA, INDC(NDS)-0833, 2021).", "Spin–orbit coupling is left out, which can move the gradients at and beside Tl. In our tests it moved some heavy elements' by next to nothing, and Bi's in Bi₂Se₃ by over half.", "We haven't compared a gradient at Tl with measurement, so the known error doesn't cover it.", "The gradients are those of the magnetic state, whose order, uneven filling of the orbitals or slight distortion can give a site a gradient or an asymmetry that the structure's symmetry forbids. Where it makes a site's atoms differ, the largest is given. An NQR line leaves out the hyperfine field of that order, which would split it.", "The remaining notes are on the crystal's structure and ground state.", "Without a U, r²SCAN can turn an insulating oxide or halide with moments into a metal.", "r²SCAN can give a metal moments that are too large, or that the real one lacks, and can choose the wrong order."], "caution": "Some of these results are doubtful; see the notes after them.", "values": {"sites": {"Tl": {"Vzz_1e21_V_per_m2": 49.6, "asymmetry": 0.0}, "Mn": {"Vzz_1e21_V_per_m2": 3.36, "asymmetry": 0.0, "Vzz_axis": "along c", "isotope": "55Mn", "quadrupole_coupling_size_MHz": 26.8, "highest_NQR_line_MHz": 8.05}, "Se": {"Vzz_1e21_V_per_m2": -19.0, "asymmetry": 0.0}, "F": {"Vzz_1e21_V_per_m2": 9.34, "asymmetry": 0.11}}}, "structure": {"cell": {"a": 4.097, "c": 5.506}, "sites": [["Tl", "1a", 0, 0, 0], ["Mn", "1d", 0.5, 0.5, 0.5], ["Se", "1c", 0.5, 0.5, 0], ["F", "2e", 0, 0.5, 0.5]], "relaxed_in": "r²SCAN", "starting_structure": "a calculated one from the Alexandria database"}, "ground_state": {"method": "r²SCAN", "program": "dft", "energy_above_hull_meV_per_atom": 97, "magnetic_order": "antiferromagnetic"}, "notes_on_the_results": {"notes": ["By Löwdin's projections, Mn's d orbitals hold 5.17 electrons, and dxy + dx²−y² − (dxz + dyz)/2 − dz² is −0.10, with z along the axis of Vzz. These counts move charge from anions to cations, so they compare only between sites with like neighbours, and to about 0.03 electron. A positive imbalance makes Vzz more positive, but uneven p orbitals, which aren't counted, often outweigh it.", "At Tl, Se and F, a coarser mesh of k-points may change the gradient by up to a quarter, or by 0.04 × 10²¹ V/m² where it is small.", "The remaining notes are on the crystal's structure and ground state.", "Against the structure on which the magnetic orders were first compared, the lowest one's relaxation strains the crystal by up to 1.9%."]}, "run_times": {"this_property": ["r²SCAN single point with electric field gradients, 2 runs (10 atoms, spin-polarised): 50 s (2,250 k-points) and 57 s (968 k-points) on 16 vCPUs.", "r²SCAN single point (10 atoms, 486 k-points, spin-polarised): 45 s on 16 vCPUs (Intel Xeon).", "Together these used 41 vCPU-minutes."]}}